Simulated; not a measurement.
{"formula": "Na3Ac3US8", "space_group": "R-3m", "property": "band gap", "method": {"name": "HSE06, without phonons or spin–orbit coupling", "program": "dft", "known_error": "We have no test on such magnets, and in our tests on four magnetic dioxides of actinides HSE06 missed the measured gap by 0.3 eV on average."}, "notes": ["The least direct gap is taken within one spin.", "HSE06 with spin–orbit coupling isn't set up here for magnets.", "Spin–orbit coupling, which is left out, splits a partly filled f shell, and may change this gap markedly.", "Coordinates of k are in the reciprocal axes of the conventional cell.", "The remaining notes are on the crystal's structure and ground state.", "A partly filled 5f shell has several states in r²SCAN, and a calculation can end in one that is up to 0.1 eV per atom above the lowest, with another gap and another ranking of the magnetic orders.", "The ground state's moments on uranium are the spins alone, without the orbital moments that spin–orbit coupling brings. The real moments on uranium, and their order, may be quite different, or they may vanish.", "r²SCAN puts the filled 5f levels of uranium too high and the empty ones too low, so the real gap may be much wider than r²SCAN's.", "r²SCAN+rVV10 can choose the wrong magnetic order, or give one to a crystal that really has none."], "caution": "The crystal's structure or ground state is in some doubt; see the notes after the results.", "values": {"band_gap_eV": 2.69, "gap_type": "indirect, but nearly direct", "valence_top_at": "Γ", "conduction_bottom_at": "zone-boundary point k = (0.5, 0, 0.5)", "least_direct_gap_eV": 2.71, "least_direct_gap_at": "Γ", "band_gap_with_spin_orbit_eV": null}, "structure": {"cell": {"a": 8.635, "c": 19.395}, "sites": [["Na", "9d", 0.5, 0, 0.5], ["Ac", "9e", 0.5, 0, 0], ["U", "3a", 0, 0, 0], ["S", "6c", 0, 0, 0.2508], ["S", "18h", 0.1536, 0.8464, 0.0768]], "relaxed_in": "r²SCAN+rVV10", "starting_structure": "a calculated one from the Alexandria database"}, "ground_state": {"method": "r²SCAN+rVV10", "program": "dft", "energy_above_hull_meV_per_atom": 77, "band_gap_eV": 0.61, "band_gap_with_spin_orbit_eV": 0.76, "magnetic_order": "ferromagnetic", "kind_of_order_is_decided_in_this_method": false}, "notes_on_the_results": {"notes": ["Both edges belong to the majority spin.", "The remaining notes are on the crystal's structure and ground state.", "The magnetic order is undecided, since the lowest states are too close to rank with confidence.", "A distortion to a lower symmetry shifts atoms by up to 0.01 Å, which is averaged out in the structure that is given."]}, "run_times": {"this_property": ["HSE06 single point with band energies, with its SCF unconverged, 2 runs (15 atoms, 16 k-points, bands at 3 k-points, spin-polarised): 87 s to 2.5 min each on 32 vCPUs (Intel Xeon).", "PBEsol+U single point, 2 runs (15 atoms, 9 k-points, spin-polarised): 27 s to 3.3 min each on 4 vCPUs (Intel Xeon).", "PBEsol+U search for the lowest filling of the orbitals (15 atoms, 9 k-points, spin-polarised, light settings): 5.4 min on 4 vCPUs (Intel Xeon).", "HSE06 single point with band energies (15 atoms, 16 k-points, bands at 3 k-points, spin-polarised): 12 min on 32 vCPUs (Intel Xeon).", "Together these used 9.2 vCPU-hours."]}}